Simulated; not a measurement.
{"formula": "Y3Mg3Rh2Ga", "space_group": "P-62m", "property": "orbital make-up of the electronic states", "method": {"name": "r²SCAN, with Löwdin's projections of the states", "program": "our DFT code", "known_error": "In our tests on 61 crystals, our DFT code and VASP agreed within 0.05 eV on a centre and 1 point on a share nine times in ten, but another choice of orbitals often changes a share by 10 to 60% of itself, and typically moves a centre by 0.1 eV, or by 0.3 for an early metal's d and 0.7 for a metal's p."}, "notes": ["Our DFT code projects the states on free atoms' orbitals, made orthogonal by Löwdin's method, and our own script averages over energy, so counts and shares are approximate.", "A shell's centre is the mean energy of the middle 80% of its filled states, over all its element's atoms, and its marks are the means around their 10% and 90% points. Its count includes its share of the bonds, so a formally empty shell has one too.", "Energies are from the Fermi level, and states are counted down to −12 eV, or −17 for Y 4d, Ga 4s and Ga 4p. A shell may have gaps between its marks, so its centre is a mean and needn't be a level. Weight in a distant band can pull a mark far out, and the centre too.", "Densities of states are of both spins, and are converged to about 5%, except beside narrow peaks and in dips. Those at the Fermi level are averaged over about 0.1 eV, so beside a steep edge they take in its tail.", "The rest of the states lies in shells that aren't named, such as most elements' outer s, or in no orbital, as between the atoms. Most metals' empty p shells aren't projected on, so their neighbours' counts and shares take in part of that weight.", "The d shell of Y is wide enough to take in part of the neighbours' states, so its weight in the filled states and at the Fermi level can be too high."], "structure": {"cell": {"a": 7.294, "c": 4.139}, "sites": [["Y", "3f", 0.4197, 0, 0], ["Mg", "3g", 0.7516, 0, 0.5], ["Rh", "2d", "1/3", "2/3", 0.5], ["Ga", "1a", 0, 0, 0]], "relaxed_in": "r²SCAN", "starting_structure": "a calculated one from the Open Quantum Materials Database"}, "values": {"filled_shells": {"Y 4d": {"electrons_per_atom": 2.1, "centre_eV": -2.08, "lower_mark_eV": -3.8, "upper_mark_eV": -0.3}, "Rh 4d": {"electrons_per_atom": 8.6, "centre_eV": -2.28, "lower_mark_eV": -3.0, "upper_mark_eV": -1.4}, "Ga 4s": {"electrons_per_atom": 1.5, "centre_eV": -6.61, "lower_mark_eV": -8.0, "upper_mark_eV": -2.9}, "Ga 4p": {"electrons_per_atom": 3.4, "centre_eV": -2.16, "lower_mark_eV": -4.6, "upper_mark_eV": -0.4}}, "states_at_the_fermi_level_per_eV_per_atom": 0.56, "mean_states_per_eV_per_atom_in_ranges_from_the_fermi_level": {"−1.5 to 0 eV": 0.54, "−0.3 to 0 eV": 0.51, "0 to 0.3 eV": 0.69, "0 to 1.5 eV": 0.64}, "shares_at_the_fermi_level_percent": {"Y 4d": 48, "Ga 4p": 15, "Rh 4d": 12, "the rest": 25}, "states_at_the_fermi_level_per_eV_per_atom_of_its_element": {"Y 4d": 0.8, "Rh 4d": 0.3, "Ga 4s": 0.017, "Ga 4p": 0.76}}, "ground_state": {"method": "r²SCAN", "program": "our DFT code", "energy_above_hull_meV_per_atom": 66, "magnetic_order": "none"}, "notes_on_the_results": {"notes": ["Within 1.5 eV of the Fermi level the density of states, per eV and atom and averaged over about 0.1 eV, is highest (1.09) at −1.45 eV. It stays above half of that from −1.63 to −1.23 eV, which reaches beyond those 1.5 eV. Within 1.5 eV of the Fermi level it is lowest (0.21) at −1.05 eV."]}, "run_times": {"this_property": ["Our DFT code, r²SCAN single point with density of states (9 atoms, 324 k-points, 1,936-point k-mesh for the density of states): 24 s on 16 vCPUs (AMD EPYC)."]}}